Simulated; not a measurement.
{"material": "amorphous SiO₂/largely crystalline HfO₂ with an oxide layer of 75% La and 25% Sm", "family": "dipole layers between amorphous silica and largely crystalline hafnia", "design": {"dopant": "La", "codopant": "Sm", "share": 25}, "added_cations_1e14_per_cm2": {"La": 5.44, "Sm": 1.81}, "method": "Learned potentials made this structure. NEP89 quenched the two films, and PET-MAD relaxed them, and then, with every mass set to 25 u, melted the middle of the stack at 5000 K, held it at 3200 K for 4.5 ps, cooled it to 1400 K in 9 ps and then to 100 K, and relaxed it. r²SCAN in our DFT code at 500 eV (PAW, Γ point, dipole correction) then relaxed it for up to 12 steps, towards 0.12 eV/Å. Atoms tagged 0 stayed where the potentials put them, and those tagged 2 moved as one body. The undoped stacks' and crystalline oxides' values were calculated beforehand in our DFT code, with the same PAW files. A threshold shift is the vacuum step of a blank, which is the same stack with a layer of HfO₂, less this stack's. The learned potential is poor for open 4f shells, so it melted Y in place of Sm, and only the DFT relaxation tells the two apart. There Sm is trivalent, with its 4f electrons held in the core, so their levels are left out of the gap.", "check_against_measurements": "This method missed its check: for six elements, differences between mean shifts were 0.32 V off, where 0.25 was allowed and predicting no change gives 0.44. That supports a large change's direction, and not its size. The other quantities are unchecked. No measured shift was compared for Sm.", "limits": "There is no silicon channel, gate metal or fixed charge, and the layer was put at the interface by hand. The potentials have no explicit long-range electrostatics. PET-MAD's energies favour large dipoles more than r²SCAN's do, so it probably exaggerates differences between layers. The slab's free faces can set its gap. The melt's height is fixed by an assumed volume for each oxide, which the added thickness mostly repeats.", "note": "This is one small glass. Its step scatters from glass to glass by 0.6 to 1.2 V, depending on the layer, so only the mean of many is a prediction. A state's shares are as our DFT code divides it among the atoms, and another division would give other shares.", "caution": "Some of these results are doubtful; see the notes after them.", "zero_of_the_shifts": "The blank only adds HfO₂ to HfO₂, which should shift nothing, yet its vacuum step lies 0.26 ± 0.05 V from that of the stack with no layer, for an unknown cause. So the zero of these shifts is unsure by about that much, and those from the blank were mostly more negative than the measured ones.", "threshold_shift_of_all_cells_V": {"mean": -0.629, "standard_error": 0.072, "cells": 127, "mean_from_the_stack_with_no_layer": -0.373}, "r2SCAN": {"vacuum_step_hafnia_less_silica_eV": -0.765, "slab_gap_eV": 4.359, "highest_filled_state_shares": {"O": 0.95, "Si": 0.01, "Hf": 0.01, "La": 0.02, "Sm": 0.01}, "lowest_empty_state_shares": {"O": 0.39, "Si": 0.0, "Hf": 0.61, "La": 0.0, "Sm": 0.0}, "threshold_shift_V": -1.238, "largest_force_left_eV_per_angstrom": 0.091, "dopants": {"La": {"effective_coordination_number": 5.15, "oxygen_bond_angstrom": 2.406, "share_of_its_oxygens_on_Si": 0.67, "share_of_its_oxygens_on_Hf": 0.33}, "Sm": {"effective_coordination_number": 6.05, "oxygen_bond_angstrom": 2.356, "share_of_its_oxygens_on_Si": 0.5, "share_of_its_oxygens_on_Hf": 0.5}}, "Si_O_Si_bridges": 40, "oxygens_on_one_Si": 16, "O_O_bonds": 0}, "structure_from_the_learned_potentials": {"cell_angstrom": [10.5, 10.5, 30.0], "elements": "O O Si O Si Si Si O O O O Si O O O O O O O Si O Si O Si O Si Si O O Si O Si O O O O O Si O O Si O Si Si O O Si O O O O Si Si O O O Si O Si O O O O O O O O Si O Si Si O Hf O O Hf O Hf O O Hf O Hf O O O O O Hf Hf O O Hf O O O O Hf O O Hf O O O O O O O Hf Hf O O O O Hf O Hf O Hf Hf O O Hf Hf Hf O O Hf O O Hf O Hf O O O O Hf O Hf O O O O O La Sm O La O O O O O O La Sm O La La O O La O", "tags": "01110001101101101001010101101101101111000100010111111011000110001001110122111111122221211221121121211211112212212122222112221121222221112211212111111111111111111111", "positions_angstrom": [[1.367, 3.552, 9.155], [0.81, 5.88, 10.447], [6.725, 5.102, 9.677], [5.048, 4.355, 14.355], [2.68, 0.043, 7.36], [1.785, 3.06, 7.658], [7.221, 2.867, 6.043], [5.868, 8.41, 16.425], [9.071, 10.277, 10.891], [1.906, 1.447, 7.591], [6.592, 9.928, 11.669], [4.264, 6.303, 11.053], [5.672, 4.278, 8.746], [9.497, 2.948, 11.692], [4.236, 6.239, 12.647], [3.459, 10.0, 8.706], [2.565, 4.566, 14.046], [0.466, 3.497, 6.733], [2.461, 7.602, 8.685], [3.194, 0.416, 16.646], [6.526, 1.433, 5.642], [0.249, 6.563, 11.83], [8.234, 2.994, 7.396], [7.543, 0.022, 10.513], [9.153, 5.465, 6.666], [7.903, 2.836, 11.454], [7.939, 1.616, 14.093], [6.089, 9.77, 6.876], [7.411, 1.633, 10.483], [6.003, 9.886, 13.183], [8.081, 5.749, 8.984], [10.299, 9.274, 10.912], [1.479, 1.46, 13.316], [5.876, 3.805, 6.256], [0.704, 9.881, 12.119], [9.81, 7.78, 11.308], [5.756, 6.155, 10.454], [1.737, 4.548, 10.416], [10.291, 7.312, 7.979], [7.688, 7.738, 7.454], [4.943, 3.433, 7.567], [9.311, 0.884, 13.622], [8.811, 6.591, 7.786], [9.366, 3.856, 6.513], [3.839, 0.305, 6.212], [3.803, 7.893, 10.772], [5.399, 0.698, 6.608], [1.4, 3.758, 11.811], [7.928, 2.263, 15.564], [9.948, 5.389, 12.622], [3.527, 6.737, 14.998], [10.468, 3.806, 12.696], [7.01, 7.962, 15.338], [5.242, 8.067, 8.666], [7.295, 4.171, 10.85], [10.417, 3.563, 14.292], [3.756, 8.474, 9.237], [8.5, 3.417, 5.124], [6.584, 8.789, 8.043], [4.507, 0.5, 17.656], [3.284, 5.12, 10.45], [1.533, 9.385, 7.063], [3.312, 3.668, 7.356], [7.314, 9.8, 9.092], [4.462, 10.342, 13.143], [0.505, 9.265, 9.456], [5.182, 1.82, 7.799], [0.349, 0.352, 13.449], [7.316, 2.6, 12.957], [3.918, 5.46, 14.062], [1.046, 8.33, 8.242], [1.329, 7.09, 12.898], [8.515, 9.595, 23.342], [5.017, 0.53, 24.869], [10.252, 6.376, 19.09], [1.563, 10.312, 19.414], [3.344, 9.121, 19.142], [5.026, 5.368, 19.275], [8.578, 9.296, 21.168], [4.996, 9.311, 21.214], [10.13, 2.776, 20.826], [10.262, 5.463, 23.06], [1.51, 4.344, 23.346], [3.265, 0.207, 23.057], [3.263, 5.454, 23.051], [8.429, 1.591, 20.987], [10.265, 0.212, 23.049], [6.764, 0.461, 14.203], [1.491, 5.186, 19.129], [6.765, 6.93, 24.442], [1.513, 0.529, 24.87], [1.504, 6.662, 20.907], [4.971, 0.119, 19.658], [1.51, 2.971, 24.82], [10.235, 3.781, 19.144], [8.532, 6.775, 20.918], [5.01, 2.972, 24.824], [8.498, 5.302, 19.278], [3.262, 2.928, 22.864], [8.302, 8.894, 15.792], [6.743, 2.744, 20.659], [8.512, 5.782, 24.876], [10.302, 9.118, 19.071], [1.502, 3.793, 21.111], [9.01, 0.507, 17.602], [1.529, 9.258, 21.173], [10.263, 8.185, 22.863], [6.764, 8.184, 22.859], [6.808, 7.895, 20.66], [10.264, 6.933, 24.448], [5.014, 5.781, 24.865], [4.997, 6.814, 20.773], [10.265, 2.936, 22.862], [8.481, 4.112, 21.091], [3.265, 6.927, 24.439], [3.264, 8.18, 22.855], [10.265, 1.679, 24.444], [6.766, 0.211, 23.052], [6.765, 1.677, 24.447], [3.407, 2.873, 20.796], [6.781, 9.354, 19.222], [8.515, 0.529, 24.87], [1.514, 9.594, 23.341], [3.264, 1.677, 24.448], [10.278, 7.769, 20.686], [5.063, 4.122, 21.191], [8.513, 8.224, 24.815], [3.212, 7.801, 20.721], [5.013, 8.222, 24.813], [8.516, 2.971, 24.818], [5.013, 4.339, 23.345], [6.765, 5.458, 23.054], [8.514, 4.346, 23.348], [0.091, 1.108, 19.853], [3.236, 1.734, 15.735], [6.762, 1.26, 19.124], [1.516, 8.223, 24.814], [5.015, 9.593, 23.341], [6.638, 4.0, 19.071], [8.582, 0.123, 19.594], [1.516, 5.782, 24.871], [5.092, 1.61, 21.008], [6.759, 2.932, 22.866], [0.671, 9.854, 14.673], [1.704, 0.261, 17.399], [6.605, 4.6, 16.168], [3.736, 7.611, 17.028], [4.938, 5.678, 17.318], [6.809, 0.137, 16.781], [2.954, 1.144, 19.914], [8.678, 4.64, 17.293], [3.107, 6.551, 18.977], [1.249, 4.676, 17.194], [1.332, 7.661, 16.443], [7.408, 6.432, 15.225], [2.751, 8.768, 13.722], [10.367, 9.247, 16.634], [6.867, 6.527, 19.092], [3.48, 2.378, 13.672], [10.064, 2.928, 16.847], [3.402, 9.542, 15.819], [3.34, 4.033, 19.204], [0.903, 5.811, 15.188], [6.371, 8.467, 13.861]]}, "structure_after_r2SCAN": {"cell_angstrom": [10.5, 10.5, 30.0], "elements": "O O Si O Si Si Si O O O O Si O O O O O O O Si O Si O Si O Si Si O O Si O Si O O O O O Si O O Si O Si Si O O Si O O O O Si Si O O O Si O Si O O O O O O O O Si O Si Si O Hf O O Hf O Hf O O Hf O Hf O O O O O Hf Hf O O Hf O O O O Hf O O Hf O O O O O O O Hf Hf O O O O Hf O Hf O Hf Hf O O Hf Hf Hf O O Hf O O Hf O Hf O O O O Hf O Hf O O O O O La Sm O La O O O O O O La Sm O La La O O La O", "tags": "01110001101101101001010101101101101111000100010111111011000110001001110122111111122221211221121121211211112212212122222112221121222221112211212111111111111111111111", "positions_angstrom": [[1.367, 3.552, 9.155], [0.864, 5.9, 10.435], [6.756, 5.064, 9.689], [5.257, 4.178, 14.182], [2.68, 0.043, 7.36], [1.785, 3.06, 7.658], [7.221, 2.867, 6.043], [6.099, 8.139, 16.354], [9.094, 10.228, 10.912], [1.906, 1.447, 7.591], [6.601, 9.838, 11.62], [4.292, 6.259, 11.0], [5.672, 4.278, 8.746], [9.574, 2.821, 11.575], [4.247, 6.131, 12.59], [3.459, 10.0, 8.706], [2.745, 4.293, 13.965], [0.466, 3.497, 6.733], [2.461, 7.602, 8.685], [3.418, 0.092, 16.626], [6.526, 1.433, 5.642], [0.223, 6.48, 11.837], [8.234, 2.994, 7.396], [7.573, -0.024, 10.518], [9.153, 5.465, 6.666], [7.971, 2.767, 11.428], [8.065, 1.431, 14.05], [6.089, 9.77, 6.876], [7.409, 1.581, 10.478], [6.049, 9.753, 13.139], [8.081, 5.749, 8.984], [10.323, 9.222, 10.922], [1.57, 1.414, 13.283], [5.876, 3.805, 6.256], [0.799, 9.793, 12.077], [9.824, 7.735, 11.326], [5.803, 6.134, 10.451], [1.767, 4.555, 10.394], [10.291, 7.312, 7.979], [7.688, 7.738, 7.454], [4.943, 3.433, 7.567], [9.448, 0.713, 13.612], [8.811, 6.591, 7.786], [9.366, 3.856, 6.513], [3.839, 0.305, 6.212], [3.82, 7.854, 10.763], [5.399, 0.698, 6.608], [1.432, 3.745, 11.761], [8.066, 2.013, 15.552], [9.875, 5.255, 12.478], [3.673, 6.449, 14.954], [10.494, 3.715, 12.604], [7.167, 7.785, 15.174], [5.242, 8.067, 8.666], [7.327, 4.104, 10.841], [10.442, 3.453, 14.193], [3.756, 8.474, 9.237], [8.5, 3.417, 5.124], [6.584, 8.789, 8.043], [4.721, 0.104, 17.656], [3.322, 5.096, 10.357], [1.533, 9.385, 7.063], [3.312, 3.668, 7.356], [7.314, 9.8, 9.092], [4.502, 10.183, 13.112], [0.505, 9.265, 9.456], [5.182, 1.82, 7.799], [0.514, 0.242, 13.419], [7.483, 2.5, 12.967], [4.066, 5.228, 13.963], [1.046, 8.33, 8.242], [1.282, 6.916, 12.966], [8.788, 9.059, 23.292], [5.29, -0.005, 24.819], [10.541, 5.896, 19.064], [1.814, 9.837, 19.38], [3.596, 8.641, 19.106], [5.304, 4.878, 19.191], [8.847, 8.793, 21.129], [5.262, 8.797, 21.165], [10.385, 2.298, 20.773], [10.536, 4.927, 23.01], [1.784, 3.808, 23.296], [3.538, -0.329, 23.007], [3.537, 4.919, 23.001], [8.681, 1.11, 20.943], [10.538, -0.324, 22.999], [6.844, 0.322, 14.128], [1.768, 4.695, 19.1], [7.038, 6.395, 24.392], [1.786, -0.007, 24.82], [1.77, 6.158, 20.881], [5.22, -0.357, 19.641], [1.784, 2.436, 24.77], [10.441, 3.29, 19.068], [8.797, 6.285, 20.858], [5.283, 2.437, 24.774], [8.757, 4.849, 19.236], [3.536, 2.393, 22.814], [8.443, 8.75, 15.577], [7.003, 2.27, 20.615], [8.785, 5.247, 24.826], [10.532, 8.67, 19.025], [1.763, 3.303, 21.039], [9.236, 0.19, 17.606], [1.793, 8.741, 21.121], [10.537, 7.65, 22.813], [7.037, 7.648, 22.809], [7.07, 7.414, 20.602], [10.538, 6.397, 24.398], [5.288, 5.246, 24.815], [5.268, 6.311, 20.696], [10.538, 2.4, 22.812], [8.746, 3.624, 21.06], [3.538, 6.392, 24.389], [3.538, 7.645, 22.805], [10.539, 1.144, 24.394], [7.039, -0.324, 23.002], [7.038, 1.142, 24.397], [3.673, 2.385, 20.742], [7.049, 8.898, 19.188], [8.789, -0.006, 24.82], [1.787, 9.059, 23.291], [3.538, 1.142, 24.398], [10.546, 7.286, 20.634], [5.33, 3.626, 21.135], [8.787, 7.689, 24.765], [3.473, 7.294, 20.678], [5.287, 7.687, 24.763], [8.79, 2.435, 24.767], [5.287, 3.804, 23.295], [7.038, 4.923, 23.004], [8.788, 3.811, 23.297], [0.365, 0.606, 19.894], [3.49, 1.437, 15.758], [6.99, 0.797, 19.095], [1.79, 7.687, 24.764], [5.289, 9.058, 23.291], [6.942, 3.543, 19.032], [8.834, -0.35, 19.575], [1.79, 5.246, 24.821], [5.355, 1.124, 20.982], [7.032, 2.397, 22.816], [0.902, 9.744, 14.624], [1.949, -0.07, 17.402], [6.913, 4.406, 15.95], [4.0, 7.272, 17.03], [5.236, 5.259, 17.243], [7.014, -0.107, 16.755], [3.207, 0.634, 19.939], [8.939, 4.347, 17.195], [3.365, 6.046, 18.951], [1.499, 4.24, 17.16], [1.528, 7.333, 16.402], [7.62, 6.274, 14.991], [2.884, 8.484, 13.705], [10.534, 8.954, 16.551], [7.137, 6.082, 19.022], [3.664, 2.112, 13.681], [10.258, 2.564, 16.793], [3.591, 9.242, 15.759], [3.624, 3.528, 19.133], [1.106, 5.485, 15.209], [6.405, 8.312, 13.768]]}, "notes_on_the_results": {"known_limit": "Where our DFT code holds a lanthanide's 4f shell in the core, it uses pslibrary's PAW files with an added f projector. That projector was set by agreement with VASP, so a repeat in VASP isn't wholly independent. "}, "run_times": ["melt and quench of 2 cells with the learned potential PET-MAD, 64 runs (164 atoms): 2,258 to 6,462 s each on 4 vCPUs (AMD EPYC, Intel Xeon).", "r²SCAN relaxation in our DFT code, 128 runs (164 atoms): 135 to 974 s each on 16 vCPUs (AMD EPYC, Intel Xeon).", "HSE06 single point in our DFT code, 4 runs (164 atoms): 419 to 680 s each on 16 vCPUs (AMD EPYC, Intel Xeon)."]}